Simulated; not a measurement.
{"formula": "HgCd4F10", "space_group": "R-3m", "property": "band gap", "method": {"name": "HSE06, without phonons or spin–orbit coupling, but for the values that name the coupling", "program": "dft"}, "notes": ["The change that spin–orbit coupling makes to the gap is from HSE06 made self-consistent with it."], "values": {"band_gap_eV": 4.08, "gap_type": "direct", "valence_top_at": "Γ", "conduction_bottom_at": "Γ", "least_direct_gap_eV": 4.08, "band_gap_with_spin_orbit_eV": 3.74, "least_direct_gap_with_spin_orbit_eV": 3.74}, "structure": {"cell": {"a": 3.831, "c": 47.008}, "sites": [["Hg", "3a", 0, 0, 0], ["Cd", "6c", 0, 0, 0.1995], ["Cd", "6c", 0, 0, 0.4014], ["F", "6c", 0, 0, 0.0519], ["F", "6c", 0, 0, 0.1501], ["F", "6c", 0, 0, 0.2489], ["F", "6c", 0, 0, 0.3516], ["F", "6c", 0, 0, 0.4508]], "relaxed_in": "r²SCAN", "starting_structure": "a calculated one from the Alexandria database"}, "ground_state": {"method": "r²SCAN", "program": "dft", "energy_above_hull_meV_per_atom": 2, "band_gap_eV": 2.68, "band_gap_with_spin_orbit_eV": 2.34, "magnetic_order": "none"}, "notes_on_the_results": {"on_the_method": {"known_error": "In our tests on ten ionic halides to which it gave 4 to 6 eV, HSE06 was 1.1 to 2.6 eV narrower than the measured band gap."}}, "run_times": {"this_property": ["HSE06 single point with band energies, 2 runs (15 atoms): 11 s (25 k-points, bands at 1 k-point) and 39 s (49 k-points, bands at 4 k-points) on 16 vCPUs.", "HSE06+SOC single point with band energies (15 atoms, 25 k-points, bands at 1 k-point): 2.2 min on 16 vCPUs (Intel Xeon).", "Together these used 48 vCPU-minutes."]}}